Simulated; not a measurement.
{"formula": "BaCuP", "space_group": "P-6m2", "property": "lattice thermal conductivity", "of": {"temperature_K": 600}, "method": {"name": "the phonons' Boltzmann equation with three-phonon, four-phonon and isotope scattering, and wave-like tunnelling between branches, on forces from r²SCAN", "program": "The DFT code, phono3py 4.13 and FourPhonon 1.3, with our own scripts for the force constants", "known_error": "In our test of r²SCAN near 300 K on 7 crystals with such strongly damped phonons, it was typically a factor of 1.4 from the measured value, and mostly too low."}, "notes": ["The crystal is taken as perfectly ordered, and any mixing of its elements on one kind of site, as in a solid solution, would usually lower the conductivity, and greatly if their masses differ widely.", "The conductivity is a mean over directions, for the perfect lattice as it is at 0 K, whether or not that survives to this temperature.", "The force constants were fitted to the forces in 96 randomly displaced supercells, without the long-range forces of Born charges, for which the crystal's gap in r²SCAN is too narrow.", "The strongest bonds set the cubic forces' share, which says little of a loosely held atom.", "The carriers' medians are weighted by the heat that each mode carries, and that of the free path needn't be the product of the other two. These medians follow whichever modes still carry the heat, so more scattering can raise them.", "Branches are counted from the lowest at each wavevector.", "The phonons' mesh has 6,137 wavevectors, and a listed mode's share of the heat is that of all its equivalent wavevectors together. The modes nearest Γ also stand for the longer waves that the mesh misses, so their shares, and those of the lowest frequencies, depend on the mesh.", "Tunnelling between branches is in the conductivity, and is left out of the shares of the heat and of the medians.", "Wavevectors q are in the reciprocal axes of the conventional cell."], "caution": "Some of these results are doubtful; see the notes after them.", "structure": {"cell": {"a": 4.176, "c": 4.614}, "sites": [["Ba", "1a", 0, 0, 0], ["Cu", "1d", "1/3", "2/3", 0.5], ["P", "1f", "2/3", "1/3", 0.5]], "relaxed_in": "r²SCAN", "starting_structure": "a calculated one from the Open Quantum Materials Database"}, "values": {"conductivity_W_per_m_K": 2.0, "conductivity_by_axis_W_per_m_K": {"a": 1.8, "b": 1.8, "c": 2.6}, "isotopically_pure_conductivity_W_per_m_K": 2.1, "conductivity_in_100_nm_grains_W_per_m_K": 1.6, "conductivity_by_axis_within_one_100_nm_grain_W_per_m_K": {"a": 1.4, "b": 1.4, "c": 1.9}, "frequency_below_which_heat_is_carried_in_100_nm_grains_cm-1": {"50%": 63, "90%": 119}, "percent_of_heat_by_the_lowest_three_branches_in_100_nm_grains": 86, "lattice_thermal_diffusivity_mm2_per_s": 1.2, "isochoric_heat_capacity_MJ_per_m3_K": 1.76, "heat_carriers": {"median_free_path_nm": 18, "median_speed_km_per_s": 2.4, "median_lifetime_ps": 6.8, "percent_of_heat_capacity_that_carries_half_the_heat": 1.5}, "frequency_below_which_heat_is_carried_cm-1": {"50%": 53, "90%": 109}, "percent_of_heat_by_frequency_cm-1": {"0 to 20": 14, "20 to 40": 17, "40 to 60": 26, "60 to 80": 17, "80 to 100": 13, "100 to 120": 4, "120 to 140": 4, "over 140": 4}, "percent_of_heat_by_branch": {"1": 24, "2": 27, "3": 38, "4": 2, "5": 5, "6": 1, "7 to 9": 4}, "modes_that_carry_the_most_heat": [{"branch": 3, "at": "q = (0, 0, 1/17)", "equivalent_wavevectors": 2, "frequency_cm-1": 20, "speed_km_per_s": 4.6, "lifetime_ps": 110, "percent_of_heat": 4.0}, {"branch": 2, "at": "q = (1/19, 0, 1/17)", "equivalent_wavevectors": 12, "frequency_cm-1": 18, "speed_km_per_s": 2.7, "lifetime_ps": 48, "percent_of_heat": 3.3}, {"branch": 3, "at": "q = (1/19, 0, 1/17)", "equivalent_wavevectors": 12, "frequency_cm-1": 29, "speed_km_per_s": 4.3, "lifetime_ps": 15, "percent_of_heat": 2.6}, {"branch": 2, "at": "q = (1/19, 0, 0)", "equivalent_wavevectors": 6, "frequency_cm-1": 14, "speed_km_per_s": 2.8, "lifetime_ps": 51, "percent_of_heat": 2.1}, {"branch": 3, "at": "q = (1/19, 0, 0)", "equivalent_wavevectors": 6, "frequency_cm-1": 23, "speed_km_per_s": 4.6, "lifetime_ps": 16, "percent_of_heat": 1.8}, {"branch": 3, "at": "q = (1/19, 0, 2/17)", "equivalent_wavevectors": 12, "frequency_cm-1": 43, "speed_km_per_s": 4.2, "lifetime_ps": 14, "percent_of_heat": 1.8}, {"branch": 1, "at": "q = (1/19, 0, 0)", "equivalent_wavevectors": 6, "frequency_cm-1": 12, "speed_km_per_s": 2.5, "lifetime_ps": 53, "percent_of_heat": 1.8}, {"branch": 1, "at": "q = (1/19, 0, 1/17)", "equivalent_wavevectors": 12, "frequency_cm-1": 18, "speed_km_per_s": 2.7, "lifetime_ps": 23, "percent_of_heat": 1.4}], "heat_capacity_weighted_anharmonic_linewidth_percent_of_frequency": 5.9, "cubic_forces_at_classical_thermal_displacements_percent_of_harmonic": 28, "four_phonon_percent_of_heat_carrying_phonons_scattering": 11, "tunnelling_percent_of_conductivity": 3}, "ground_state": {"method": "r²SCAN", "program": "dft", "energy_above_hull_meV_per_atom": 0, "magnetic_order": "none"}, "notes_on_the_results": {"notes": ["The conductivity would be 14% higher without four-phonon scattering, and unchanged in the relaxation-time approximation.", "Our own correction for the longest sound waves, which phono3py's mesh samples poorly, gives 8% of the conductivity.", "The grains' walls are taken to scatter every phonon. The conductivity in grains includes 0.06 W/(m K) of tunnelling, which was calculated again with the walls' scattering added to the modes' widths. The values by axis within one grain include tunnelling.", "By the fitted force constants, the lowest optical mode at Γ is 110 cm⁻¹, moving the atoms mostly perpendicular to c, with 53% of its kinetic energy on Cu and 39% on Ba; and the lowest mode of the waves that double the cell, at M, is 70 cm⁻¹, moving the atoms mostly perpendicular to c, with 95% of its kinetic energy on Ba. A mode can be low because its atoms are heavy, so these shares needn't show which atom is held most loosely.", "At 600 K its phonons are strongly damped. Heat then also shifts their frequencies, which is left out, and can change the value by a third or more.", "A separate calculation of its harmonic spectrum, by frozen waves, found no imaginary mode at its own wavevectors.", "The remaining notes are on the crystal's structure and ground state.", "In r²SCAN, a gap as narrow as this crystal's is often half the real one, or less."]}, "run_times": {"this_property": ["Drawing of randomly displaced supercells: 1 s on 4 vCPUs (AMD EPYC).", "r²SCAN single point, 96 runs: from 8 s (18 atoms, 48 k-points) to 37 s (30 atoms, 72 k-points) on 16 vCPUs (AMD EPYC), summing to 23 min.", "r²SCAN single point, 4 runs (18 atoms, 36 k-points): 22 to 26 s each on 4 vCPUs (AMD EPYC), summing to 96 s.", "phono3py and FourPhonon, phonon Boltzmann transport with three-phonon scattering and randomly sampled four-phonon processes, after a fit of force constants to given forces (3 atoms, 6,137 three-phonon q-points): 5.0 min on 16 vCPUs (AMD EPYC).", "Together these used 7.6 vCPU-hours."]}}